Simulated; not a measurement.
{"formula": "ZnZrO3", "space_group": "R-3c", "property": "orbital make-up of the electronic states", "method": {"name": "r²SCAN, with Löwdin's projections of the states", "program": "our DFT code", "known_error": "In our tests on 61 crystals, our DFT code and VASP agreed within 0.05 eV on a centre and 1 point on a share nine times in ten, but another choice of orbitals often changes a share by 10 to 60% of itself, and typically moves a centre by 0.1 eV, or by 0.3 for an early metal's d and 0.7 for a metal's p."}, "notes": ["Our DFT code projects the states on free atoms' orbitals, made orthogonal by Löwdin's method, and our own script averages over energy, so counts and shares are approximate.", "A shell's centre is the mean energy of the middle 80% of its filled states, over all its element's atoms, and its marks are the means around their 10% and 90% points. Its count includes its share of the bonds, so a formally empty shell has one too.", "What a shell has below the lowest energy that is counted, as in the 2s bands of N, O and F, is left out, so its count can be short.", "In our tests against measurement (in arXiv:1505.05245 and arXiv:2007.11150), r²SCAN put the d states of Zn and Cd 1.6 to 3.2 eV too high.", "Energies are from the valence-band top, and states are counted down to −12 eV, or −17 for Zn 3d. A shell may have gaps between its marks, so its centre is a mean and needn't be a level. Weight in a distant band can pull a mark far out, and the centre too.", "The shares of the highest filled and the lowest empty state are means over any states that are degenerate with them. Those within 0.3 eV can differ, since a flatter band nearby can outweigh that state.", "The remaining notes are on the crystal's structure and ground state.", "The gap in r²SCAN is typically 20 to 30% too narrow, by our tests."], "caution": "Some of these results are doubtful; see the notes after them.", "values": {"filled_shells": {"Zn 3d": {"electrons_per_atom": 9.9, "centre_eV": -4.54, "lower_mark_eV": -5.1, "upper_mark_eV": -2.2}, "Zr 4d": {"electrons_per_atom": 1.7, "centre_eV": -3.05, "lower_mark_eV": -5.0, "upper_mark_eV": -1.0}, "O 2p": {"electrons_per_atom": 5.1, "centre_eV": -2.0, "lower_mark_eV": -4.6, "upper_mark_eV": -0.4}}, "shares_within_0.3_eV_of_the_valence_band_top_percent": {"O 2p": 87, "Zn 3d": 10, "Zr 4d": 1, "the rest": 2}, "shares_within_0.3_eV_of_the_conduction_band_bottom_percent": {"Zr 4d": 26, "O 2p": 7, "Zn 3d": 1, "the rest": 66}, "shares_of_the_highest_filled_state_percent": {"O 2p": 89, "Zn 3d": 9, "the rest": 1}, "shares_of_the_lowest_empty_state_percent": {"Zr 4d": 19, "O 2p": 6, "Zn 3d": 1, "the rest": 74}}, "structure": {"cell": {"a": 5.346, "c": 14.573}, "sites": [["Zn", "6a", 0, 0, 0.25], ["Zr", "6b", 0, 0, 0], ["O", "18e", 0.3575, 0, 0.25]], "relaxed_in": "r²SCAN", "starting_structure": "a guess, made by putting other elements into a known structure and scaling its cell"}, "ground_state": {"method": "r²SCAN", "program": "our DFT code", "energy_above_hull_meV_per_atom": 98, "magnetic_order": "none"}, "notes_on_the_results": {"notes": ["The rest of the states lies in shells that aren't named, such as most elements' outer s, or in no orbital, as between the atoms. At the conduction-band bottom it is so large that the named shells are a poor description. Most metals' empty p shells aren't projected on, so their neighbours' counts and shares take in part of that weight."]}, "run_times": {"this_property": ["Our DFT code, r²SCAN single point with density of states (10 atoms, 6×6×6 k-mesh, 13×13×13 k-mesh for the density of states): 8 s on 16 vCPUs (AMD EPYC)."]}}